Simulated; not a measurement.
{"material": "HfO2 with Ce on 6.25% of the cation sites, with the dopants in quasi-random arrangement 2, stress-free", "wanted": "its permittivity, stiffness and piezoelectric constants", "series": ["HfO2 with 2 Ce on cation sites, in a cell of 32 formula units, stress-free: the dopants' arrangement changes", "HfO2 with 2 X on cation sites, in a cell of 32 formula units, with the dopants in quasi-random arrangement 2, stress-free: the element X changes", "HfO2 with n Ce on cation sites, in a cell of 32 formula units, with the dopants in quasi-random arrangement 2, stress-free: the number n changes"], "method": "Plane-wave PAW DFT in our DFT code, at 0 K, in a neutral periodic cell of 32 formula units, Hf30Ce2O64, with a smooth cutoff centred at 570 eV (510 in HSE06). Structures were searched with the learned potential PET-MAD, and relaxed on the forces of r²SCAN+rVV10. The cations are in one fixed quasi-random arrangement. The search for the tetragonal phase leans against forms in which Hf and Zr lose their eighth bond, so such a form can lie lower. The cell's edges are relaxed and its angles held, but for the monoclinic one. Values in r²SCAN, PBEsol, LDA and HSE06 are each relaxed again in that functional, on its own lattice. Gaps are between the last filled and the first empty level on four k-points that include Γ, after a search for lower electronic states. Optical permittivities and Born charges are by perturbation theory, on k-points that our DFT code refines. The ions' harmonic response, the stiffness and the Berry phases are by finite differences on the k-point (¼, ¼, ¼), and in HSE06 on those four points.", "definitions": "Permittivities are relative and at fixed strain, stiffnesses are at fixed field, and piezoelectric constants are the proper ones. All are those of one domain, with no part from moving walls, hopping defects or a change of phase. Axes 1, 2 and 3 are x, y and z, which lie along or near each cell's a, b and c. In the polar phase a is the long axis, and c points along the polarisation as counted from the fluorite structure. The tetragonal phase has a cell like the fluorite's, and its fourfold axis is that of its largest shift, which is usually a. d33f is along c, with the plane across it clamped. A mean is a third of the trace. The effective polar frequency is that at which one vibration with all the Born charges' strength would give the ions' part of the permittivity. The shifts are means along axis 3, for a field or a strain along it, and linearity is tested only there. Coordinations are Hoppe's effective ones.", "known_errors": ["Mean errors of r²SCAN+rVV10 against measurements at room temperature, with marks that were set beforehand: monoclinic and polar fluorites' static permittivity, 17% on 4 values (mark 25%); bulk yttria-stabilised zirconia's static permittivity, 21% on 4 values (mark 20%) and 44% on 1 change with doping, which misses; doped tetragonal and cubic films' static permittivity, 41% on 6 values (mark 25%), which misses; yttria-stabilised zirconia's optical permittivity, 9% on 1 value (mark 10%).", "For HfO2 and its alloys alone, the sizes were off by these amounts: static permittivity −31 to +145% (8 values).", "For ZrO2 and its alloys alone, the sizes were off by these amounts: static permittivity −11 to +27% (6 values); optical permittivity +9% (1 value).", "Laboratories differ by up to about half on these permittivities. Stiffnesses, piezoelectric constants, strained films and uncompensated vacancies weren't checked against measurements.", "Against denser k-meshes, in one or two doped cells, the semilocal permittivities, stiffnesses and e33 moved by 0.2% at most, and the shears' e by under 2%, but the one k-point splits tetragonal HfO2's two equal principal values by up to 6%.", "In 16 polar cells VASP, along our DFT code's patterns of shifts, differed on average by 2.9% in the ions' part of ε33, 3.7% in e33 and 0.6% in C33.", "In 3 doped hafnias, the standard deviation between two or three quasi-random arrangements was 0 to 2% in the monoclinic phase's mean static permittivity, 1 to 5% in the polar one's, 18 to 39% in the tetragonal one's and 7 to 43% in e33.", "In 5 doped zirconias, the standard deviation between two or three quasi-random arrangements was 0 to 1% in the monoclinic phase's mean static permittivity, 1 to 10% in the polar one's, 2 to 7% in the tetragonal one's and 3 to 32% in e33."], "doubts": ["Some of these results are doubtful; see the notes after them."], "phases": {"polar orthorhombic (Pca2₁)": {"mean_static_permittivity": {"r²SCAN+rVV10": 22.1, "r²SCAN": 22.8, "PBEsol": 23.5, "LDA": 22.3, "HSE06": 21.9}, "static_permittivity_11_22_33": {"r²SCAN+rVV10": [19.7, 23.9, 22.8], "r²SCAN": [20.2, 24.8, 23.5], "PBEsol": [21.0, 25.8, 23.8], "LDA": [20.0, 24.5, 22.5], "HSE06": [19.3, 23.6, 22.9]}, "mean_optical_permittivity": {"r²SCAN+rVV10": 4.88, "r²SCAN": 4.86, "PBEsol": 5.32, "LDA": 5.34, "HSE06": 4.5}, "e33_C_per_m2": {"r²SCAN+rVV10": -1.49, "r²SCAN": -1.35, "PBEsol": -1.41, "LDA": -1.56, "HSE06": -1.36}, "e31_C_per_m2": {"r²SCAN+rVV10": -1.52, "r²SCAN": -1.79, "PBEsol": -1.47, "LDA": -1.2, "HSE06": -1.83}, "e32_C_per_m2": {"r²SCAN+rVV10": -1.47, "r²SCAN": -1.47, "PBEsol": -1.41, "LDA": -1.37, "HSE06": -1.44}, "e15_C_per_m2": {"r²SCAN+rVV10": -0.2, "r²SCAN": -0.26, "PBEsol": -0.19, "LDA": -0.12, "HSE06": -0.29}, "e24_C_per_m2": {"r²SCAN+rVV10": 0.63, "r²SCAN": 0.62, "PBEsol": 0.67, "LDA": 0.71, "HSE06": 0.54}, "d33_pm_per_V": {"r²SCAN+rVV10": -2.4, "r²SCAN": -1.8, "PBEsol": -2.3, "LDA": -2.9, "HSE06": -1.8}, "d31_pm_per_V": {"r²SCAN+rVV10": -2.4, "r²SCAN": -3.6, "PBEsol": -2.4, "LDA": -1.2, "HSE06": -3.9}, "d32_pm_per_V": {"r²SCAN+rVV10": -1.9, "r²SCAN": -1.7, "PBEsol": -1.9, "LDA": -1.9, "HSE06": -1.5}, "d15_pm_per_V": {"r²SCAN+rVV10": -2.1, "r²SCAN": -3.0, "PBEsol": -2.2, "LDA": -1.2, "HSE06": -3.3}, "d24_pm_per_V": {"r²SCAN+rVV10": 6.6, "r²SCAN": 6.6, "PBEsol": 7.6, "LDA": 7.6, "HSE06": 5.6}, "d33f_pm_per_V": {"r²SCAN+rVV10": -3.77, "r²SCAN": -3.38, "PBEsol": -3.71, "LDA": -3.97, "HSE06": -3.34}, "C11_C22_C33_GPa": {"r²SCAN+rVV10": [394, 408, 395], "r²SCAN": [370, 406, 398], "PBEsol": [377, 391, 380], "LDA": [413, 410, 393], "HSE06": [366, 415, 407]}, "C23_C13_C12_GPa": {"r²SCAN+rVV10": [136, 121, 157], "r²SCAN": [134, 112, 146], "PBEsol": [133, 120, 152], "LDA": [142, 136, 171], "HSE06": [135, 108, 144]}, "C44_C55_C66_GPa": {"r²SCAN+rVV10": [96, 94, 134], "r²SCAN": [94, 88, 128], "PBEsol": [89, 87, 126], "LDA": [94, 96, 136], "HSE06": [97, 86, 128]}, "Hill_bulk_and_shear_moduli_GPa": {"r²SCAN+rVV10": [225, 115], "r²SCAN": [217, 112], "PBEsol": [217, 108], "LDA": [235, 115], "HSE06": [217, 113]}, "gap_eV": {"r²SCAN+rVV10": 2.36, "r²SCAN": 2.31, "PBEsol": 2.06, "LDA": 2.12, "HSE06": 4.06}, "lattice_constants_A": {"r²SCAN+rVV10": [5.252, 5.046, 5.072], "r²SCAN": [5.269, 5.058, 5.088], "PBEsol": [5.247, 5.045, 5.07], "LDA": [5.201, 5.006, 5.026], "HSE06": [5.265, 5.06, 5.088]}, "what_explains_them_in_r²SCAN+rVV10": {"volume_per_cation_site_A3": 33.6, "density_g_per_cm3": 10.283, "by_element": {"Ce": {"coordination": 6.7, "bond_A": 2.26, "bader_charge_e": 2.41, "mean_born_charge_e": 5.46, "shift_against_O_pm_per_MV_per_cm": 1.03, "shift_against_O_pm_per_percent_of_strain": -1.87}, "Hf": {"coordination": 6.8, "bond_A": 2.134, "bader_charge_e": 2.73, "mean_born_charge_e": 5.24, "shift_against_O_pm_per_MV_per_cm": 0.71, "shift_against_O_pm_per_percent_of_strain": -1.03}, "O": {"coordination": 3.4, "bond_A": 2.138, "bader_charge_e": -1.36, "mean_born_charge_e": -2.63}}, "anions'_mean_polar_shift_A": 0.28, "effective_polar_frequency_per_cm": 303, "ions'_part_of_the_permittivity_33": {"linear": 18.0, "between fields of ±1 MV/cm": 18.0}, "with_the_ions_clamped": {"e33_C_per_m2": 0.63, "C33_GPa": 444}, "ions'_part_of_e33_C_per_m2": {"linear": -2.12, "between strains of ±0.5%": -2.12}}}, "tetragonal (P4₂/nmc)": {"mean_static_permittivity": {"r²SCAN+rVV10": 82.6, "r²SCAN": 140.0, "PBEsol": 85.2, "LDA": 54.7, "HSE06": 86.7}, "static_permittivity's_principal_values": {"r²SCAN+rVV10": [17.8, 114.0, 116.1], "r²SCAN": [17.7, 195.3, 207.0], "PBEsol": [19.1, 116.1, 120.4], "LDA": [19.2, 71.7, 73.3], "HSE06": [17.9, 120.6, 121.5]}, "mean_optical_permittivity": {"r²SCAN+rVV10": 4.91, "r²SCAN": 4.88, "PBEsol": 5.36, "LDA": 5.4, "HSE06": 4.54}, "Hill_bulk_and_shear_moduli_GPa": {"r²SCAN+rVV10": [202, 68]}, "gap_eV": {"r²SCAN+rVV10": 2.71, "r²SCAN": 2.65, "PBEsol": 2.39, "LDA": 2.45, "HSE06": 4.35}, "lattice_constants_A": {"r²SCAN+rVV10": [5.198, 5.07, 5.069], "r²SCAN": [5.223, 5.082, 5.082], "PBEsol": [5.185, 5.067, 5.067], "LDA": [5.12, 5.025, 5.025], "HSE06": [5.207, 5.079, 5.079]}, "share_of_Hf_and_Zr_with_eight_bonds_of_those_that_vacancies_allow": {"r²SCAN+rVV10": 1.0, "r²SCAN": 1.0, "PBEsol": 1.0, "LDA": 1.0, "HSE06": 1.0}, "what_explains_them_in_r²SCAN+rVV10": {"volume_per_cation_site_A3": 33.4, "density_g_per_cm3": 10.346, "by_element": {"Ce": {"coordination": 7.4, "bond_A": 2.278, "bader_charge_e": 2.41, "mean_born_charge_e": 5.3, "shift_against_O_pm_per_MV_per_cm": 2.57}, "Hf": {"coordination": 6.6, "bond_A": 2.143, "bader_charge_e": 2.74, "mean_born_charge_e": 5.31, "shift_against_O_pm_per_MV_per_cm": 4.4}, "O": {"coordination": 3.3, "bond_A": 2.15, "bader_charge_e": -1.36, "mean_born_charge_e": -2.66}}, "anions'_mean_tetragonal_shift_along_a_b_c_A": [0.26, 0.0, 0.0], "effective_polar_frequency_per_cm": 143, "ions'_part_of_the_permittivity_33": {"linear": 110.0, "between fields of ±1 MV/cm": 104.7}}}, "monoclinic (P2₁/c)": {"mean_static_permittivity": {"r²SCAN+rVV10": 18.2, "r²SCAN": 18.6, "PBEsol": 19.2, "LDA": 18.3, "HSE06": 17.8}, "static_permittivity's_principal_values": {"r²SCAN+rVV10": [15.1, 18.9, 20.7], "r²SCAN": [15.5, 19.2, 21.1], "PBEsol": [15.9, 19.7, 21.9], "LDA": [15.1, 18.9, 21.0], "HSE06": [15.2, 18.3, 20.1]}, "mean_optical_permittivity": {"r²SCAN+rVV10": 4.72, "r²SCAN": 4.68, "PBEsol": 5.11, "LDA": 5.14, "HSE06": 4.33}, "Hill_bulk_and_shear_moduli_GPa": {"r²SCAN+rVV10": [178, 97]}, "gap_eV": {"r²SCAN+rVV10": 2.4, "r²SCAN": 2.34, "PBEsol": 2.1, "LDA": 2.17, "HSE06": 4.08}, "lattice_constants_A": {"r²SCAN+rVV10": [5.284, 5.12, 5.205], "r²SCAN": [5.325, 5.145, 5.2], "PBEsol": [5.297, 5.127, 5.196], "LDA": [5.238, 5.079, 5.162], "HSE06": [5.332, 5.156, 5.19]}, "what_explains_them_in_r²SCAN+rVV10": {"angles_deg": [90.0, 90.0, 99.1], "volume_per_cation_site_A3": 34.76, "density_g_per_cm3": 9.939, "by_element": {"Ce": {"coordination": 6.7, "bond_A": 2.247, "bader_charge_e": 2.41, "mean_born_charge_e": 5.43, "shift_against_O_pm_per_MV_per_cm": 0.63}, "Hf": {"coordination": 6.7, "bond_A": 2.129, "bader_charge_e": 2.72, "mean_born_charge_e": 5.17, "shift_against_O_pm_per_MV_per_cm": 0.51}, "O": {"coordination": 3.4, "bond_A": 2.135, "bader_charge_e": -1.35, "mean_born_charge_e": -2.59}}, "effective_polar_frequency_per_cm": 338, "ions'_part_of_the_permittivity_33": {"linear": 14.1, "between fields of ±1 MV/cm": 14.1}}}}, "changes": {"from": "HfO2 with Ce on 6.25% of the cation sites, stress-free", "the polar phase's mean static permittivity": {"r²SCAN+rVV10": 0.0, "r²SCAN": -0.1, "PBEsol": -0.1, "LDA": -0.1, "HSE06": -0.1, "methods_agree_on_the_sign": "too close to tell"}, "the polar phase's e33, in C/m²": {"r²SCAN+rVV10": 0.0, "r²SCAN": 0.0, "PBEsol": 0.01, "LDA": 0.0, "HSE06": 0.0, "methods_agree_on_the_sign": "too close to tell"}, "the polar phase's d33 with its plane clamped, in pm/V": {"r²SCAN+rVV10": 0.02, "r²SCAN": 0.03, "PBEsol": 0.03, "LDA": 0.03, "HSE06": 0.02, "methods_agree_on_the_sign": "too close to tell"}, "the tetragonal phase's mean static permittivity": {"r²SCAN+rVV10": 9.0, "r²SCAN": 21.3, "PBEsol": 9.0, "LDA": 4.0, "HSE06": 7.7, "methods_agree_on_the_sign": "yes"}, "the monoclinic phase's mean static permittivity": {"r²SCAN+rVV10": 0.0, "r²SCAN": 0.0, "PBEsol": 0.0, "LDA": 0.0, "HSE06": 0.0, "methods_agree_on_the_sign": "too close to tell"}}, "r²SCAN+rVV10_structure_of_the_polar_phase": {"cell_A": [[10.504, 0.0, 0.0], [0.0, 10.092, 0.0], [0.0, 0.0, 10.144]], "fractional_positions": {"Ce": "0.9897 0.9991 0.9952; 0.0094 0.7481 0.7430", "Hf": "0.9841 0.9951 0.4971; 0.0163 0.7582 0.2495; 0.9843 0.4876 0.0055; 0.9820 0.4887 0.4984; 0.0167 0.2617 0.7488; 0.0172 0.2621 0.2552; 0.7606 0.9941 0.7453; 0.7656 0.9906 0.2514; 0.7327 0.7590 0.0019; 0.7335 0.7596 0.4993; 0.7639 0.4868 0.7533; 0.7655 0.4925 0.2493; 0.7306 0.2597 0.0025; 0.7315 0.2592 0.4989; 0.4834 0.9910 0.9997; 0.4831 0.9919 0.5005; 0.5168 0.7570 0.7503; 0.5168 0.7597 0.2500; 0.4846 0.4920 0.0009; 0.4841 0.4920 0.5007; 0.5155 0.2574 0.7508; 0.5157 0.2585 0.2507; 0.2674 0.9891 0.7504; 0.2668 0.9922 0.2504; 0.2368 0.7561 0.0010; 0.2368 0.7592 0.4957; 0.2694 0.4884 0.7501; 0.2683 0.4929 0.2515; 0.2358 0.2619 0.0023; 0.2350 0.2587 0.5003", "O": "0.8552 0.8601 0.8734; 0.8767 0.8641 0.6176; 0.8678 0.8557 0.3743; 0.8773 0.8489 0.1283; 0.9314 0.5732 0.8264; 0.8241 0.5976 0.5795; 0.9337 0.5883 0.3189; 0.8150 0.5875 0.0693; 0.8664 0.3469 0.8780; 0.8811 0.3562 0.6260; 0.8657 0.3569 0.3771; 0.8826 0.3553 0.1293; 0.9287 0.0907 0.7999; 0.8130 0.0914 0.5614; 0.9346 0.0904 0.3163; 0.8106 0.0942 0.0751; 0.6132 0.8936 0.8743; 0.6306 0.8939 0.6236; 0.6167 0.8953 0.3751; 0.6324 0.8964 0.1250; 0.6848 0.6586 0.8203; 0.5693 0.6589 0.5696; 0.6847 0.6610 0.3203; 0.5667 0.6601 0.0713; 0.6164 0.3940 0.8757; 0.6327 0.3947 0.6252; 0.6161 0.3957 0.3748; 0.6321 0.3954 0.1258; 0.6803 0.1597 0.8220; 0.5660 0.1594 0.5720; 0.6821 0.1611 0.3194; 0.5624 0.1615 0.0696; 0.3694 0.8523 0.8746; 0.3840 0.8550 0.6244; 0.3681 0.8569 0.3738; 0.3859 0.8561 0.1248; 0.4367 0.5872 0.8199; 0.3187 0.5905 0.5708; 0.4351 0.5916 0.3217; 0.3194 0.5888 0.0713; 0.3679 0.3537 0.8752; 0.3841 0.3544 0.6248; 0.3673 0.3562 0.3755; 0.3835 0.3555 0.1255; 0.4311 0.0898 0.8199; 0.3168 0.0909 0.5705; 0.4335 0.0908 0.3210; 0.3136 0.0889 0.0696; 0.1295 0.8902 0.8725; 0.1358 0.8976 0.6186; 0.1166 0.8957 0.3734; 0.1401 0.8870 0.1295; 0.1889 0.6511 0.8246; 0.0731 0.6566 0.5521; 0.1869 0.6625 0.3139; 0.0644 0.6610 0.0658; 0.1181 0.3918 0.8781; 0.1333 0.3953 0.6269; 0.1183 0.3963 0.3775; 0.1348 0.4000 0.1286; 0.1772 0.1542 0.8265; 0.0659 0.1643 0.5668; 0.1844 0.1609 0.3215; 0.0692 0.1740 0.0780"}}, "notes_on_the_results": {"doubts": ["The methods disagree widely on the tetragonal phase's mean static permittivity: from 54.7 to 140.0."]}, "run_times": ["one phase's search with PET-MAD, and its r²SCAN+rVV10 relaxations in our DFT code, 3 runs (96 atoms): 261 to 351 s each on 4 vCPUs (AMD EPYC).", "one phase's search with PET-MAD, and its r²SCAN+rVV10 relaxations in our DFT code, 3 runs (96 atoms): 223 to 491 s each on 8 vCPUs (AMD EPYC).", "r²SCAN+rVV10 relaxations and responses to fields and strains, for 3 phases, in our DFT code (96 atoms): 3,235 s on 16 vCPUs (AMD EPYC).", "the phases relaxed again in r²SCAN, in our DFT code, with steps from PET-MAD (96 atoms): 176 s on 8 vCPUs (AMD EPYC).", "r²SCAN relaxations and responses to fields and strains, for 3 phases, in our DFT code (96 atoms): 2,061 s on 16 vCPUs (AMD EPYC).", "the phases relaxed again in PBEsol, in our DFT code, with steps from PET-MAD (96 atoms): 116 s on 8 vCPUs (AMD EPYC).", "PBEsol relaxations and responses to fields and strains, for 3 phases, in our DFT code (96 atoms): 2,533 s on 16 vCPUs (AMD EPYC).", "the phases relaxed again in LDA, in our DFT code, with steps from PET-MAD (96 atoms): 121 s on 8 vCPUs (AMD EPYC).", "LDA relaxations and responses to fields and strains, for 3 phases, in our DFT code (96 atoms): 1,551 s on 16 vCPUs (AMD EPYC).", "HSE06 relaxations and responses to fields and strains, for 3 phases, in our DFT code (96 atoms): 550 s on one H200."]}